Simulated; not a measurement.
{"formula": "Ba2TiIrO6", "space_group": "Fm-3m", "property": "surface energy and work function", "of": {"face": "(1 1 1)", "termination": "half a plane of Ir, with BaO3 at 1.16 Å beneath it as cut"}, "method": {"name": "r²SCAN on a slab", "program": "dft", "known_error": "In our r²SCAN tests on four faces of Fe and Ni, work functions were 0.25 to 1.0 eV too low, and Fe's mean surface energy matched measurement; other magnets' are untested."}, "notes": ["The slab was started in the crystal's magnetic order, and no other was tried at the face.", "The surface stress is rough: in our test on one face of a metal, it went from 0.8 to 1.9 N/m with the mesh and the thickness.", "The moments are sizes, for each element's outermost atoms, however deep those lie. Each is within a sphere whose radius is about 0.4 of its atom's shortest bond, so a change in that bond at the face changes the value by that alone.", "The cut leaves half of one plane on each side, and a face that ends in a whole plane can have very different values.", "The cut breaks 21.6 Ba–O (2.83 Å) and 10.8 Ir–O (2.02 Å) bonds per nm², for the two new faces together.", "The slab is bare and stoichiometric. A learned potential (PET-OMat) chose its cut and starting positions, from which r²SCAN relaxed it. A reconstruction may have been missed, and no other thickness was tried.", "The values leave out spin–orbit coupling.", "The remaining notes are on the crystal's structure and ground state.", "Without a U, r²SCAN can turn an insulating oxide or halide with moments into a metal.", "The magnetic orders were compared without spin–orbit coupling, which is strong on Ir, and can change which is lowest.", "r²SCAN can give a metal moments that are too large, or that the real one lacks, and can choose the wrong order."], "caution": "The crystal's structure or ground state is in some doubt; see the notes after the results.", "values": {"surface_energy_J_per_m2": 1.48, "work_function_eV": 3.78, "tensile_surface_stress_averaged_over_directions_N_per_m": -2.3, "outer_atoms_move_out_from_slab_middle_A": {"Ir": -0.54}, "moment_within_spheres_of_topmost_atoms_μB": {"Ir": 0.32}, "their_moment_within_spheres_in_the_crystal_μB": {"Ir": 0.44}}, "structure": {"cell": {"a": 8.003}, "sites": [["Ba", "8c", 0.25, 0.25, 0.25], ["Ti", "4a", 0, 0, 0], ["Ir", "4b", 0.5, 0.5, 0.5], ["O", "24e", 0.2475, 0, 0]], "relaxed_in": "r²SCAN", "starting_structure": "a calculated one from the Alexandria database", "slab": {"atoms": 60, "thickness_A": 13.9, "surface_cell": {"a": 5.66, "b": 9.8, "gamma": 90.0}}}, "ground_state": {"method": "r²SCAN", "program": "dft", "energy_above_hull_meV_per_atom": 10, "magnetic_order": "ferromagnetic"}, "notes_on_the_results": {"notes": ["The remaining notes are on the crystal's structure and ground state.", "The Ir ions lie on a symmetry axis and, by a rough count from the net moment, may have their d level partly filled. Uniform strains that split it led to no clearly lower state, but no run started from a Jahn–Teller distortion that alternates from ion to ion. So r²SCAN could have missed a gap that needs such a distortion, or an order of the orbitals or charges.", "Spin–orbit coupling takes the ground state's largest spin moment from 0.44 to 0.13 μB."]}, "run_times": {"this_property": ["The learned potential PET-OMat, first guess at the structure, which DFT may not use (10 atoms): 9 s on 4 vCPUs (AMD EPYC).", "The learned potential PET-OMat, screening and relaxations of candidate slabs, 4 runs (at most 96 atoms): from 35 s (1 face) to 1.8 min (8 faces) on 16 vCPUs, summing to 3.8 min.", "r²SCAN relaxation in a fixed cell, 3 runs (spin-polarised, cell with vacuum): from 81 s (30 atoms, 49 k-points, 6 steps) to 4.1 min (60 atoms, 28 k-points, 7 steps) on 16 vCPUs (Intel Xeon), summing to 8.3 min.", "r²SCAN single point, 6 runs (spin-polarised): from 49 s (10 atoms, 1,700 k-points) to 4.2 min (60 atoms, 60 k-points, cell with vacuum) on 16 vCPUs (Intel Xeon), summing to 13 min.", "Together these used 6.6 vCPU-hours.", "These runs were for 3 cuts of its faces together."]}}